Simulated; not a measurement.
{"formula": "Sr2Zn4In3Sn", "space_group": "P-4m2", "property": "electric field gradients and quadrupole couplings", "method": {"name": "r²SCAN", "program": "dft", "known_error": "In our tests on 74 crystals, 83 quadrupole couplings of various elements lay typically 10% from the measured ones, and within 25% four times in five, though small ones can be far off."}, "notes": ["The gradients are for atoms at rest. Vzz is the tensor's principal value of largest size. A coupling is the size of eQVzz/h, for the isotope's tabulated quadrupole moment Q (Stone, IAEA, INDC(NDS)-0833, 2021). A site's number counts its element's sites in the structure's order.", "Spin–orbit coupling is left out, which can move the gradients at and beside In and Sn. In our tests it moved some heavy elements' by next to nothing, and Bi's in Bi₂Se₃ by over half."], "caution": "Some of these results are doubtful; see the notes after them.", "structure": {"cell": {"a": 4.575, "c": 11.481}, "sites": [["Sr", "2g", 0, 0.5, 0.2449], ["Zn", "1a", 0, 0, 0], ["Zn", "1b", 0.5, 0.5, 0], ["Zn", "2g", 0, 0.5, 0.6409], ["In", "1c", 0.5, 0.5, 0.5], ["In", "2g", 0, 0.5, 0.8706], ["Sn", "1d", 0, 0, 0.5]], "relaxed_in": "r²SCAN", "starting_structure": "a calculated one from the Alexandria database"}, "values": {"sites": {"Sr": {"Vzz_1e21_V_per_m2": 2.16, "asymmetry": 0.42, "isotope": "87Sr", "quadrupole_coupling_size_MHz": 15.9, "highest_NQR_line_MHz": 2.61}, "Zn1": {"Vzz_1e21_V_per_m2": -2.61, "asymmetry": 0.0, "isotope": "67Zn", "quadrupole_coupling_size_MHz": 7.7, "highest_NQR_line_MHz": 2.31}, "Zn2": {"Vzz_1e21_V_per_m2": -2.32, "asymmetry": 0.0, "isotope": "67Zn", "quadrupole_coupling_size_MHz": 6.83, "highest_NQR_line_MHz": 2.05}, "Zn3": {"Vzz_1e21_V_per_m2": -1.76, "asymmetry": 0.54, "isotope": "67Zn", "quadrupole_coupling_size_MHz": 5.2, "highest_NQR_line_MHz": 1.49}, "In1": {"Vzz_1e21_V_per_m2": -10.9, "asymmetry": 0.0, "Vzz_axis": "along c", "isotope": "115In", "quadrupole_coupling_size_MHz": 203, "highest_NQR_line_MHz": 33.9}, "In2": {"Vzz_1e21_V_per_m2": -1.49, "asymmetry": 0.32, "Vzz_axis": "along c (towards a neighbouring Zn)", "isotope": "115In", "quadrupole_coupling_size_MHz": 27.8, "highest_NQR_line_MHz": 4.59}, "Sn": {"Vzz_1e21_V_per_m2": -12.6, "asymmetry": 0.0}}}, "ground_state": {"method": "r²SCAN", "program": "dft", "energy_above_hull_meV_per_atom": 56, "magnetic_order": "none"}, "notes_on_the_results": {"notes": ["By Löwdin's projections, In1's p orbital along the axis of Vzz holds 1.02 electrons, and the two across it 0.74 each on average; In2's p orbital along the axis of Vzz holds 1.02 electrons, and the two across it 1.00 each on average. These counts move charge from anions to cations, so they compare only between sites with like neighbours, and to about 0.03 electron. In our tests such counts followed large changes of a gradient, but not always those of about 10%.", "At Sr, Zn1, Zn2, Zn3 and Sn, a coarser mesh of k-points may change the gradient by up to a quarter, or by 0.04 × 10²¹ V/m² where it is small."]}, "run_times": {"this_property": ["r²SCAN single point with electric field gradients (10 atoms, 1,620 k-points): 25 s on 16 vCPUs (AMD EPYC).", "r²SCAN single point with electric field gradients (10 atoms, 768 k-points): 55 s on 4 vCPUs (AMD EPYC).", "r²SCAN single point (10 atoms, 384 k-points): 43 s on 4 vCPUs (AMD EPYC).", "Together these used 13 vCPU-minutes."]}}